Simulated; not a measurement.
{"formula": "SrIn2P2", "space_group": "R-3m", "property": "electronic permittivity and Born charges", "method": {"name": "HSE06 perturbation theory, with the ions held, on the structure from r²SCAN+rVV10", "program": "dft", "known_error": "In our tests of HSE06 on 19 crystals without moments, the electronic permittivity was typically 2% from the measured one, and at worst 35% too low."}, "notes": ["The indices and the reflectance, at normal incidence, hold well below the gap and above the vibrations, and the polarisability is by Clausius and Mossotti's relation. A single permittivity is a mean over directions, and the single index and the reflectance follow from the mean electronic permittivity. The principal indices are listed lowest first, and the birefringence is their spread.", "Tensors have x along a and y in the plane of a and b, and a Born tensor is that of the atom at its site's listed position, with a row for each direction of the field.", "The structure's stability wasn't tested in HSE06."], "caution": "Some of these results are doubtful; see the notes after them.", "structure": {"cell": {"a": 4.111, "c": 26.749}, "sites": [["Sr", "3a", 0, 0, 0], ["In", "6c", 0, 0, 0.4481], ["P", "6c", 0, 0, 0.2609]], "relaxed_in": "r²SCAN+rVV10", "starting_structure": "a calculated one from the Alexandria database"}, "values": {"electronic_permittivity": 9.66, "refractive_index": 3.11, "principal_refractive_indices": [3.073, 3.073, 3.177], "birefringence": 0.105, "reflectance_below_the_gap": 0.263, "electronic_polarisability_Å3_per_formula_unit": 23.1, "electronic_permittivity_tensor": [[9.44, 0, 0], [0, 9.44, 0], [0, 0, 10.1]], "born_charges_e": [{"site": "Sr", "mean": 2.68, "tensor": [[2.17, 0, 0], [0, 2.17, 0], [0, 0, 3.69]]}, {"site": "In", "mean": 2.04, "tensor": [[2.36, 0, 0], [0, 2.36, 0], [0, 0, 1.42]]}, {"site": "P", "mean": -3.38, "tensor": [[-3.44, 0, 0], [0, -3.44, 0], [0, 0, -3.26]]}]}, "ground_state": {"method": "r²SCAN+rVV10", "program": "dft", "energy_above_hull_meV_per_atom": 0, "magnetic_order": "none"}, "notes_on_the_results": {"notes": ["Those differ slightly, which adds to the error of any difference between the runs, and can by itself fail a check.", "The field's first k-mesh was too coarse, so HSE06's response is from a finer one.", "Where the gap without exact exchange is narrow or closed, as it is here, HSE06's electronic permittivity can be far off.", "The remaining notes are on the crystal's structure and ground state.", "At its size, the gap in r²SCAN+rVV10 is typically 20 to 40% too narrow, by our tests, and can be under half the real one."]}, "run_times": {"this_property": ["HSE06 single point (5 atoms, 81 k-points): 10 s on 16 vCPUs (Intel Xeon).", "HSE06 DFPT permittivity and Born charges with their ground state (5 atoms, 81 k-points): 8.1 min on 16 vCPUs (Intel Xeon).", "r²SCAN DFPT permittivity and Born charges with their ground state (5 atoms, 81 k-points): 73 s on 4 vCPUs (Intel Xeon).", "r²SCAN DFPT permittivity and Born charges with their ground state (5 atoms, 392 k-points, further k-points of its own for the field's response): 66 s on 16 vCPUs (Intel Xeon).", "HSE06 DFPT permittivity and Born charges with their ground state (5 atoms, 392 k-points, further k-points of its own for the field's response): 4.7 min on 32 vCPUs (Intel Xeon).", "Together these used 5.1 vCPU-hours."]}}